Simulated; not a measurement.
{"formula": "CsAuS3", "space_group": "C2/c", "property": "lattice thermal conductivity", "of": {"temperature_K": 600}, "method": {"name": "the phonons' Boltzmann equation with three-phonon, four-phonon and isotope scattering, and wave-like tunnelling between branches, on forces from r²SCAN+rVV10", "program": "The DFT code, phono3py 4.13 and FourPhonon 1.3, with our own scripts for the force constants", "known_error": "In our tests near 300 K, some in PBEsol, crystals that were too anharmonic for this method or had imaginary modes came out at 0.3 to 4 times the measured value."}, "notes": ["The crystal is taken as perfectly ordered, and any mixing of its elements on one kind of site, as in a solid solution, would usually lower the conductivity, and greatly if their masses differ widely.", "An element's sites are numbered in the order in which the structure lists them.", "Wavevectors q are in the reciprocal axes of the conventional cell. After ≡ comes the shortest equivalent one.", "The values leave out spin–orbit coupling.", "The remaining notes are on the crystal's structure and ground state.", "The gap in r²SCAN+rVV10 is typically 20 to 30% too narrow, by our tests."], "caution": "Some of these results are doubtful; see the notes after them.", "values": {"conductivity_W_per_m_K": null}, "structure": {"cell": {"a": 6.199, "b": 13.442, "c": 7.346, "beta": 113.18}, "sites": [["Cs", "4e", 0, 0.1466, 0.25], ["Au", "4e", 0, 0.4197, 0.25], ["S", "4e", 0, 0.814, 0.25], ["S", "8f", 0.2289, 0.4072, 0.07]], "relaxed_in": "r²SCAN+rVV10", "starting_structure": "a calculated one, made by putting other elements into a structure from the Materials Project or the Crystallography Open Database and relaxing it with the learned potential PET-OMat"}, "ground_state": {"method": "r²SCAN+rVV10", "program": "dft", "energy_above_hull_meV_per_atom": 0, "magnetic_order": "none"}, "notes_on_the_results": {"notes": ["The conductivity isn't settled, since in displacements as large as thermal motion's at 600 K the cubic forces are 31.1% of the harmonic ones, and we trust force constants of the lattice at rest only up to 30%. The fitted force constants give no imaginary phonon.", "Its phonons' widths are on average 10.8% of their frequencies, where we trust this perturbation theory only up to 8%. Without four-phonon scattering, whose calculated rates are unsure once they are so high, the mean width would be 5.6%. The solution itself came to 0.46 W/(m K), as a mean over directions. That and the figures below may be far off, and count as no values. In our tests, crystals that were too anharmonic mostly came out at 0.4 to 0.9 times their measured conductivities, but CuI at 4 times. The force constants were fitted to the forces in 142 randomly displaced supercells, with Born charges found by perturbation theory with r²SCAN.", "By direction, the solution came to 0.75 W/(m K) along a, 0.27 along b and 0.50 along c, and its principal values are 0.27, 0.32 and 0.78. The lowest lies along b.", "The heat capacity is 1.44 MJ/(m³ K). In displacements as large as classical thermal motion's, the cubic forces are 31% of the harmonic ones. The strongest bonds set that figure, which says little of a loosely held atom. Over all the modes, most of which carry little heat, the phonons' widths are on average 10.8% of their frequencies, and would be 5.6% without four-phonon scattering. Four-phonon collisions make 27% of the scattering of those that carry the heat.", "Half of the heat is carried by phonons below 28 cm⁻¹, and nine tenths below 105, in a spectrum that reaches 437 and whose widest gap runs from 237 to 331. Half is carried by free paths of over 2.7 nm, in modes that hold 2.3% of the heat capacity. Half is carried by phonons that are faster than 1.3 km/s, and half by those that live longer than 2.1 ps. These medians follow whichever modes still carry the heat, so more scattering can raise them. Those figures are of the mean over directions. In the worst one, half of the heat is carried by modes that hold 0.38% of the heat capacity, and the carriers' velocities have a median component that way of 1.0 km/s, and their lifetimes a median of 3.1 ps. In the best, those are 2.5%, 1.2 km/s and 1.7 ps.", "By frequency, in steps of 20 cm⁻¹ from zero, the shares of the heat are 32, 35, 11, 7, 4, 2, 2, 0, 1 and 1%, with 5% above 200. By branch, counted from the lowest at each wavevector, the first 6 carry 18, 21, 20, 6, 4 and 3%, and the other 24 together 27%.", "These are the 8 modes with the largest shares of the heat on this mesh of 990 wavevectors, each with its number of equivalent wavevectors, its frequency, speed and lifetime, and their joint share: branch 3 at q = (1/11, 0, 0), ×2, 14 cm⁻¹, 2.9 km/s, 18 ps, 2.9%; branch 2 at q = (1/11, 1/5, 0), ×4, 13 cm⁻¹, 2.4 km/s, 12 ps, 2.2%; branch 2 at q = (0, 1/5, 1/9), ×4, 12 cm⁻¹, 2.6 km/s, 6.9 ps, 1.6%; branch 3 at q = (0, 0, 1/9), ×2, 13 cm⁻¹, 2.8 km/s, 10 ps, 1.6%; branch 3 at q = (1/11, 1/5, −1/9), ×4, 22 cm⁻¹, 3.3 km/s, 3.9 ps, 1.4%; branch 3 at q = (0, 1/5, 1/9), ×4, 17 cm⁻¹, 2.2 km/s, 8.7 ps, 1.4%; branch 3 at q = (0, 1/5, 0), ×2, 12 cm⁻¹, 2.3 km/s, 12 ps, 1.2%; branch 2 at q = (1/11, 1/5, −1/9), ×4, 13 cm⁻¹, 2.1 km/s, 8.4 ps, 1.2%. The modes nearest Γ also stand for the longer waves that the mesh misses, so their shares, and those of the lowest frequencies, depend on the mesh. The four-phonon rates are sampled at random, so the lifetime and share of a mode that is scattered mostly that way can be far off.", "It would be 29% higher without four-phonon scattering, the same with one isotope of each element, and the same by relaxation times, which treat every collision as resisting the flow. Tunnelling between modes gives 38% of it, or 0.17 W/(m K), which is left out of the shares of the heat above. Our own correction for the longest sound waves, which phono3py's mesh samples poorly, gives 6% of the conductivity. In grains of 100 nm, whose walls scatter every phonon, it is 0.43 W/(m K), or 93% as much. That includes 0.17 W/(m K) of tunnelling, which was calculated again with the walls' scattering added to the modes' widths. Of the heat in those grains, tunnelling aside, half is carried below 30 cm⁻¹ and nine tenths below 108, and the lowest three branches carry 57%. With tunnelling, the conductivity within such a grain is 0.71 W/(m K) along a, 0.25 along b and 0.48 along c. Tunnelling isn't calculated again for the mean values without four-phonon scattering and with one isotope of each element, but is held at 0.17 W/(m K).", "By the fitted force constants, the lowest optical mode at Γ is 24 cm⁻¹, with 44% of its kinetic energy on Au, 32% on Cs and 24% on S (17% on S2); and the lowest mode of the waves that double the cell, at the zone-boundary point q = (1, 0, 0) ≡ (0, 1, 0), is 15 cm⁻¹, moving the atoms mostly along c, with 51% of its kinetic energy on Au, 27% on Cs and 21% on S (16% on S2). Under 40 cm⁻¹ the fit can be off by tens of cm⁻¹, and can hide a weak instability. A mode can be low because its atoms are heavy, so these shares needn't show which atom is held most loosely.", "At 600 K its phonons are strongly damped. Heat then also shifts their frequencies, which is left out, and can change the value by a third or more.", "A separate calculation of its harmonic spectrum, by frozen waves, found no imaginary mode at its own wavevectors."]}, "run_times": {"this_property": ["Drawing of randomly displaced supercells: 1 s on 4 vCPUs (AMD EPYC).", "r²SCAN+rVV10 single point, 146 runs: from 7 s (40 atoms, 6 k-points) to 43 s (50 atoms, 18 k-points) on 16 vCPUs (Intel Xeon), summing to 41 min.", "r²SCAN DFPT permittivity and Born charges with their ground state (10 atoms, 48 k-points, further k-points of its own for the field's response): 32 s on 16 vCPUs (Intel Xeon).", "phono3py and FourPhonon, phonon Boltzmann transport with three-phonon scattering and randomly sampled four-phonon processes, after a fit of force constants to given forces (10 atoms, 990 three-phonon q-points): 5.9 min on 16 vCPUs (AMD EPYC).", "Together these used 13 vCPU-hours."]}}